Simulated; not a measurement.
{"formula": "V3OF11", "space_group": "Pc", "property": "band gap", "method": {"name": "HSE06, without phonons or spin–orbit coupling", "program": "dft", "known_error": "In our tests on seven magnetic oxides of Ti or V, HSE06's gap was 0.9 to 2.2 eV wider than the measured one."}, "notes": ["HSE06's band edges were sought on its k-mesh, at points where the ground state's bands lie at or near their edges, and where its own levels pointed to a narrower gap. So a place that symmetry doesn't fix is usually taken from those bands, and is only rough.", "Excitations within a partly filled d shell can absorb light far below this gap.", "Coordinates of k are in the reciprocal axes of the conventional cell.", "The remaining notes are on the crystal's structure and ground state.", "r²SCAN+U+rVV10 can choose the wrong magnetic order, or give one to a crystal that really has none.", "A U can give moments to a compound with one d electron that really has none, as it does the metal SrVO₃, and VO₂, whose ions really pair."], "structure": {"cell": {"a": 13.87, "b": 4.945, "c": 5.35, "beta": 98.39}, "sites": [["V", "2a", 0, 0.2336, 0], ["V", "2a", 0.3307, 0.2502, 0.5925], ["V", "2a", 0.6643, 0.25, 0.2593], ["O", "2a", 0.0308, 0.0612, 0.2543], ["F", "2a", 0.1101, 0.3669, 0.9379], ["F", "2a", 0.2131, 0.1273, 0.5716], ["F", "2a", 0.2955, 0.4397, 0.2774], ["F", "2a", 0.3654, 0.0604, 0.9069], ["F", "2a", 0.448, 0.3742, 0.6117], ["F", "2a", 0.5467, 0.1265, 0.2379], ["F", "2a", 0.6296, 0.4397, 0.944], ["F", "2a", 0.699, 0.0607, 0.5737], ["F", "2a", 0.7818, 0.372, 0.2781], ["F", "2a", 0.8819, 0.1265, 0.8973], ["F", "2a", 0.9608, 0.4548, 0.6182]], "relaxed_in": "r²SCAN+U+rVV10 (U = 1 eV on V)", "starting_structure": "a calculated one from the Materials Project"}, "values": {"band_gap_eV": 3.67, "gap_type": "indirect", "valence_top_at": "near k = (0.5, 0.17, −0.5)", "conduction_bottom_at": "zone-boundary point k = (0, 0.5, 0)", "least_direct_gap_eV": 3.76, "least_direct_gap_at": "zone-boundary point k = (0, 0.5, 0)", "sizes_of_the_largest_moments_within_atomic_spheres_μB": {"V": 0.75}}, "ground_state": {"method": "r²SCAN+U+rVV10", "program": "dft", "energy_above_hull_meV_per_atom": 2, "band_gap_eV": 1.98, "magnetic_order": "antiferromagnetic"}, "run_times": {"this_property": ["HSE06 single point with band energies (30 atoms, 24 k-points, bands at 4 k-points, spin-polarised): 2.5 min on 16 vCPUs (AMD EPYC)."]}}